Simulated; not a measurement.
{"material": "amorphous Hf₀.₇Ta₀.₃O₂.₁₅ on monolayer MoSe₂", "family": "amorphous insulators on monolayer channels", "design": {"channel": "MoSe2", "host": "Hf", "guest": "Ta", "share": 0.3, "nitrogen": 0}, "what": "one cell of amorphous Hf₀.₇Ta₀.₃O₂.₁₅", "formula": "Hf23Ta10O71", "method": "Quenched from the melt with the learned potential PET-MAD, which also gave the vibrations, and relaxed with its cell in r²SCAN (our DFT code). The gap with vibrations is from one snapshot, so its difference from the gap at rest is noisy. A gap is at Γ. It passes over one filled level for every 20 anions, and up to as many empty ones that are spread over fewer than ten atoms. The optical permittivity is from r²SCAN in VASP.", "check_against_measurements": {"summary": "This method failed its check, against 20 barriers for holes by photoemission on MoS₂ and WS₂ of one or more layers. A change of insulator was 1.31 eV off (root mean square), where 0.5 was allowed and predicting no change gives 1.28. The values were 1.0 eV off, and the worst, one each of TiO₂ and ZnO, 2.5 eV. Three changes of channel on silica were 0.95 eV off, against 0.57. Six conduction edges by internal photoemission were from 0.4 eV too low to 1.4 eV too high. These figures are from before hydrogen was tethered to the anions in the melt. The channel's gap, which the barrier for electrons subtracts, is unchecked, as are the density, the permittivity and the bonds.", "properties": {}}, "caveats": ["By our own rule, a cell is partly crystallised if its cations' strongest Bragg peak is over half a perfect crystal's. Glassy ones have 0.15 to 0.4 of it, and some lie between.", "The hybrid's gaps of these glasses can miss those of real films by about 2 eV either way. Silica's is 9.9 eV against a measured 8.9 (Afanas'ev and Stesmans, 2000)."], "quench_ps": 13.8, "partly_crystallised": false, "density_g_cm3": 8.583, "optical_permittivity_zz": 4.24, "gap_ev": {"r2scan": 4.232, "hse06": 5.229, "dielectric_dependent_pbe0": 5.868, "dielectric_dependent_pbe0_with_vibrations": 5.892}, "cations": {"Hf": {"anions_around": 6.174, "median_bond_angstrom": 2.094}, "Ta": {"anions_around": 5.8, "median_bond_angstrom": 1.974}}, "largest_force_left_ev_angstrom": 0.05, "structure_from_learned_potential": {"lattice_angstrom": [[11.122, 0.0, 0.0], [0.0, 11.122, 0.0], [0.0, 0.0, 11.122]], "sites_fractional": [["O", 0.9136, 0.1447, 0.8945], ["Hf", 0.65, 0.4996, 0.2068], ["Hf", 0.6188, 0.8742, 0.627], ["O", 0.328, 0.5254, 0.6368], ["Hf", 0.4807, 0.5997, 0.6067], ["O", 0.8731, 0.7869, 0.044], ["O", 0.2492, 0.2796, 0.569], ["Hf", 0.7378, 0.1226, 0.8299], ["O", 0.3425, 0.057, 0.2888], ["O", 0.0255, 0.8757, 0.2624], ["Hf", 0.2889, 0.8868, 0.6004], ["O", 0.1166, 0.8174, 0.6447], ["O", 0.9607, 0.7805, 0.8136], ["O", 0.0715, 0.9878, 0.9328], ["O", 0.818, 0.4695, 0.6217], ["Hf", 0.9944, 0.1458, 0.0647], ["O", 0.3036, 0.8067, 0.7798], ["O", 0.7393, 0.9513, 0.9164], ["Hf", 0.228, 0.3934, 0.6939], ["O", 0.0881, 0.1123, 0.2187], ["O", 0.964, 0.0227, 0.6881], ["Hf", 0.8651, 0.9472, 0.3115], ["O", 0.2168, 0.2982, 0.3237], ["O", 0.1748, 0.7398, 0.9725], ["O", 0.9199, 0.6605, 0.5217], ["O", 0.8301, 0.5607, 0.1575], ["O", 0.6922, 0.4234, 0.026], ["O", 0.1442, 0.2023, 0.9689], ["O", 0.4874, 0.8792, 0.0645], ["O", 0.9267, 0.4207, 0.843], ["Ta", 0.2033, 0.5854, 0.0296], ["Ta", 0.7565, 0.5761, 0.5087], ["Ta", 0.7953, 0.7727, 0.8871], ["O", 0.5629, 0.1754, 0.8646], ["O", 0.5469, 0.0876, 0.152], ["O", 0.6915, 0.9443, 0.2542], ["O", 0.2213, 0.4787, 0.8904], ["Ta", 0.9353, 0.3615, 0.6864], ["O", 0.6183, 0.9545, 0.4769], ["Hf", 0.1338, 0.8466, 0.839], ["O", 0.8954, 0.118, 0.3706], ["O", 0.4204, 0.3603, 0.4107], ["O", 0.3679, 0.013, 0.9148], ["O", 0.4608, 0.8313, 0.2981], ["O", 0.8132, 0.2396, 0.7081], ["Ta", 0.5641, 0.271, 0.0454], ["Hf", 0.2803, 0.3187, 0.9722], ["O", 0.5066, 0.1592, 0.4091], ["O", 0.0018, 0.4104, 0.3801], ["Hf", 0.8827, 0.4544, 0.0123], ["Hf", 0.579, 0.5688, 0.9323], ["O", 0.2018, 0.0186, 0.7404], ["Hf", 0.3173, 0.4567, 0.2926], ["Ta", 0.1771, 0.9621, 0.2964], ["O", 0.4128, 0.6624, 0.9765], ["Hf", 0.3219, 0.1885, 0.435], ["O", 0.9723, 0.244, 0.5456], ["O", 0.2778, 0.6372, 0.1805], ["Ta", 0.9257, 0.6982, 0.1876], ["O", 0.0358, 0.5653, 0.0581], ["O", 0.2434, 0.9155, 0.1466], ["O", 0.869, 0.9299, 0.4963], ["O", 0.596, 0.4746, 0.5293], ["O", 0.3235, 0.2683, 0.8018], ["Ta", 0.5671, 0.2981, 0.4986], ["Hf", 0.939, 0.8266, 0.6256], ["O", 0.7761, 0.6062, 0.9092], ["O", 0.5087, 0.242, 0.6398], ["Hf", 0.4193, 0.1181, 0.7527], ["O", 0.6492, 0.6991, 0.5436], ["O", 0.394, 0.2119, 0.0625], ["Hf", 0.8381, 0.1172, 0.553], ["Hf", 0.4459, 0.8371, 0.8882], ["O", 0.2219, 0.5421, 0.4181], ["Hf", 0.3758, 0.0273, 0.0941], ["Hf", 0.6993, 0.0075, 0.0853], ["Hf", 0.5307, 0.9912, 0.3308], ["O", 0.7213, 0.2399, 0.4829], ["O", 0.4772, 0.4047, 0.9713], ["O", 0.0672, 0.4715, 0.6168], ["O", 0.5815, 0.3308, 0.2024], ["Hf", 0.0488, 0.2258, 0.371], ["O", 0.8229, 0.76, 0.2965], ["O", 0.0379, 0.6391, 0.3029], ["Ta", 0.0656, 0.1063, 0.8003], ["O", 0.1561, 0.0911, 0.4315], ["O", 0.607, 0.6438, 0.1068], ["O", 0.2316, 0.8677, 0.4265], ["O", 0.715, 0.0356, 0.6735], ["Hf", 0.4455, 0.7132, 0.1687], ["O", 0.0818, 0.2717, 0.7495], ["O", 0.4806, 0.5525, 0.27], ["O", 0.5476, 0.5636, 0.7593], ["O", 0.442, 0.7813, 0.5904], ["O", 0.3662, 0.0497, 0.5794], ["O", 0.7741, 0.8033, 0.7075], ["O", 0.5088, 0.9477, 0.7518], ["Ta", 0.0582, 0.5472, 0.4454], ["O", 0.8689, 0.0295, 0.1383], ["O", 0.9376, 0.3101, 0.0992], ["O", 0.613, 0.7581, 0.8784], ["O", 0.7152, 0.1782, 0.022], ["O", 0.7477, 0.5114, 0.3586], ["O", 0.2562, 0.4268, 0.1178]]}, "structure_after_r2scan": {"lattice_angstrom": [[11.1, -0.19, 0.005], [-0.19, 10.894, 0.037], [0.005, 0.037, 11.283]], "sites_fractional": [["O", 0.9126, 0.1439, 0.8957], ["Hf", 0.6536, 0.4978, 0.2048], ["Hf", 0.6214, 0.8771, 0.6239], ["O", 0.3268, 0.5293, 0.634], ["Hf", 0.4833, 0.5997, 0.605], ["O", 0.8711, 0.785, 0.0443], ["O", 0.2479, 0.2775, 0.571], ["Hf", 0.7351, 0.1235, 0.8325], ["O", 0.3388, 0.0576, 0.2902], ["O", 0.0164, 0.8756, 0.2609], ["Hf", 0.29, 0.8756, 0.5928], ["O", 0.117, 0.8182, 0.6458], ["O", 0.963, 0.7802, 0.8143], ["O", 0.0679, 0.9842, 0.9321], ["O", 0.8203, 0.4752, 0.6181], ["Hf", 0.9929, 0.1434, 0.0652], ["O", 0.306, 0.8014, 0.7707], ["O", 0.7419, 0.9508, 0.9171], ["Hf", 0.2281, 0.3919, 0.6943], ["O", 0.083, 0.1142, 0.2206], ["O", 0.9673, 0.0215, 0.69], ["Hf", 0.8571, 0.9464, 0.3144], ["O", 0.2166, 0.3009, 0.3266], ["O", 0.1877, 0.7457, 0.9702], ["O", 0.9252, 0.6665, 0.517], ["O", 0.8338, 0.5562, 0.1575], ["O", 0.6925, 0.4179, 0.025], ["O", 0.1427, 0.2032, 0.9675], ["O", 0.4972, 0.8782, 0.061], ["O", 0.9278, 0.4292, 0.8404], ["Ta", 0.2117, 0.5876, 0.0289], ["Ta", 0.7605, 0.5811, 0.5027], ["Ta", 0.7973, 0.7742, 0.8867], ["O", 0.5585, 0.1694, 0.8666], ["O", 0.5478, 0.0874, 0.1563], ["O", 0.6858, 0.9394, 0.2556], ["O", 0.2246, 0.4796, 0.892], ["Ta", 0.9352, 0.3697, 0.6865], ["O", 0.6246, 0.9657, 0.4766], ["Hf", 0.1393, 0.8481, 0.8368], ["O", 0.8873, 0.1215, 0.3708], ["O", 0.4209, 0.3655, 0.4153], ["O", 0.3641, 0.9986, 0.9186], ["O", 0.4553, 0.836, 0.2927], ["O", 0.8132, 0.2415, 0.7099], ["Ta", 0.5657, 0.2655, 0.0463], ["Hf", 0.2863, 0.3196, 0.9715], ["O", 0.5028, 0.1629, 0.4101], ["O", 0.0037, 0.4137, 0.383], ["Hf", 0.8872, 0.4575, 0.01], ["Hf", 0.582, 0.5647, 0.9316], ["O", 0.2069, 0.0266, 0.7499], ["Hf", 0.3188, 0.46, 0.293], ["Ta", 0.1731, 0.9634, 0.2968], ["O", 0.4097, 0.6569, 0.9807], ["Hf", 0.3189, 0.1899, 0.4369], ["O", 0.9722, 0.2463, 0.5467], ["O", 0.2818, 0.6384, 0.1826], ["Ta", 0.9274, 0.7029, 0.1895], ["O", 0.0413, 0.568, 0.0554], ["O", 0.2357, 0.9148, 0.1481], ["O", 0.8674, 0.9296, 0.4977], ["O", 0.5998, 0.4764, 0.5366], ["O", 0.3229, 0.2679, 0.8016], ["Ta", 0.5665, 0.2995, 0.5037], ["Hf", 0.9394, 0.8317, 0.6296], ["O", 0.7743, 0.6028, 0.908], ["O", 0.5066, 0.2366, 0.6418], ["Hf", 0.4094, 0.1114, 0.7538], ["O", 0.6548, 0.7047, 0.5373], ["O", 0.3922, 0.2034, 0.0598], ["Hf", 0.8343, 0.1192, 0.5536], ["Hf", 0.4452, 0.8303, 0.8854], ["O", 0.2274, 0.5503, 0.4157], ["Hf", 0.3769, 0.0185, 0.0957], ["Hf", 0.693, 0.9977, 0.0855], ["Hf", 0.5307, 0.9962, 0.3329], ["O", 0.7197, 0.2433, 0.4881], ["O", 0.4778, 0.3991, 0.9679], ["O", 0.0711, 0.4773, 0.6148], ["O", 0.5758, 0.329, 0.2008], ["Hf", 0.0451, 0.2271, 0.3739], ["O", 0.8168, 0.7521, 0.2962], ["O", 0.0393, 0.6398, 0.2999], ["Ta", 0.065, 0.1089, 0.8053], ["O", 0.1502, 0.0896, 0.4312], ["O", 0.6098, 0.6408, 0.1019], ["O", 0.2233, 0.8616, 0.4231], ["O", 0.718, 0.0337, 0.6781], ["Hf", 0.4518, 0.7116, 0.1677], ["O", 0.0781, 0.2773, 0.7514], ["O", 0.4864, 0.5549, 0.2706], ["O", 0.5405, 0.5746, 0.7612], ["O", 0.4461, 0.7817, 0.5801], ["O", 0.3613, 0.0443, 0.5774], ["O", 0.7733, 0.8023, 0.7097], ["O", 0.5081, 0.944, 0.7491], ["Ta", 0.0638, 0.5545, 0.4451], ["O", 0.8629, 0.0257, 0.1399], ["O", 0.9373, 0.3094, 0.094], ["O", 0.6145, 0.7577, 0.8855], ["O", 0.713, 0.1727, 0.0215], ["O", 0.7445, 0.5066, 0.359], ["O", 0.2629, 0.4257, 0.117]]}, "run_times": ["r²SCAN and HSE06 on the channel in our DFT code, 2 runs (3 to 12 atoms): 10 to 58 s each on 16 vCPUs (AMD EPYC).", "melt, quench and vibrations of the glass with PET-MAD, 6 runs (104 atoms): 1,465 to 3,469 s each on 4 vCPUs (AMD EPYC, Intel Xeon).", "r²SCAN relaxation of the glass in our DFT code, 6 runs (104 atoms): 164 to 480 s each on 16 vCPUs (AMD EPYC).", "levels of the glass in our DFT code, once with HSE06 and twice with dielectric-dependent PBE0, 6 runs (104 atoms): 425 to 805 s each on 16 vCPUs (AMD EPYC, Intel Xeon).", "melt and quench of the film with PET-MAD, 16 runs (138 atoms): 1,386 to 2,705 s each on 4 vCPUs (AMD EPYC, Intel Xeon).", "relaxation of the sheet on the film with PET-MAD and D3, 16 runs (174 atoms): 531 to 1,903 s each on 4 vCPUs (AMD EPYC).", "r²SCAN+rVV10 relaxation of the stack in our DFT code, 16 runs (174 atoms): 108 to 209 s each on 16 vCPUs (AMD EPYC, Intel Xeon)."]}